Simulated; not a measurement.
{"capacitor": "A film of wurtzite AlN (0001), 8 cation planes thick, at the polar bulk's lattice, between O-ended RuO₂(101) electrodes", "model": "It's a periodic stack at 0 K, which starts as one domain with abrupt, coherent interfaces, though the search may move their outermost anions. One slab of the electrode joins the film's top to the next image's bottom, which shorts the capacitor. The cell's area is 50.0 Å², each plane has 6 of the film's cations, and the electrodes are strained onto it. Unless a change is named, the film starts stoichiometric, in whole bilayers. Polarisation is counted from the flat, layered form's, so it points to the metal-polar face.", "method": "Plane-wave PAW DFT in VASP 6.6.1 at 520 eV, with 3 irreducible k-points, Gaussian smearing of 0.15 eV and no spin. For each face the learned potential PET-MAD proposed structures, from a basin-hopping search of the registry and the outermost atoms' places, at one orientation of the electrode. Where it found several low ones, they were ranked by three DFT steps each, in a film of 6 cation planes whose middle was held as in the bulk. The whole stack's atoms and its third cell vector were then relaxed in r²SCAN+rVV10, with PET-MAD proposing the steps. Every other method is a single point on that structure. A barrier is the distance from the Fermi level to the film's band edge, extrapolated to its outermost cations along the straight line of the electrostatic potential at its middle's atoms, whose slope is the field. In a polar (001) fluorite that line is fitted with a tail from each face, which falls to 31% a plane, so its field is the one that the middle would have without the faces' distortions. r²SCAN+rVV10's edges are those of a crystal that repeats the film's middle, on a Γ-centred mesh and without spin–orbit coupling. Each other method's edges are those, moved by its difference from r²SCAN+rVV10 in the bulk. r²SCAN+rVV10, PBEsol, LDA and RPBE, whose gaps are too small, are each self-consistent in the whole stack, as is TASK, whose gap is wider. The values with HSE06's edges keep r²SCAN+rVV10's potential and Fermi level in the stack. The polarisation is the Berry phase of the crystal that repeats the middle, and the displacement field adds the electrons' response to the film's field, by PBEsol's optical permittivity. A layer's offset is null where it lacks a fifth or more of the bulk's anions. A contact is a pair within 1.2 times the sum of its covalent radii, and isn't a bond where anions lie between two metals.", "known_errors": "These ideal interfaces miss our marks against measured ones, which are rough, oxidised and full of defects. Our 52 barriers with HSE06's edges are a mean of 0.6 eV (28%) off, counting three that we couldn't calculate as wholly wrong, and their changes between electrodes 0.47 eV (94%), with 71% of signs right. In GaN the Fermi level always came out too near the valence band, by up to 1.2 eV. In our own tests, HSE06 in the whole stack differed from its edges alone by a mean of 0.15 eV, and by up to 0.7 (25%). An electrode twice as thick moved two stacks' barriers by up to 0.07 eV (3%), and Quantum ESPRESSO matched VASP's PBEsol barriers to a mean of 0.01 eV (under 1%). The barriers' changes on switching also miss our mark. Eight are a mean of 0.7 eV (130%) from measured ones, which is worse than guessing no change. SrRuO₃'s screening length on BaTiO₃ is 2.1 and 3.4 times two measured ones. An electrode twice as thick moved two stacks' changes by 0.05 eV (14 and 10%). Faces of nearly the same energy can have very different barriers, and the search can miss a lower one. Between HfO₂, Hf₀.₅Zr₀.₅O₂ and ZrO₂ on one electrode, beyond the usual shift between those films, 30% of the barriers differed by over 0.25 eV (14% of their mean), and the worst by 2.5 eV, which can reverse the change on switching. So such a difference may come from the face that was found, and not from the film or electrode.", "numerical_checks": "The relaxation took 8 DFT points, and left a largest force of 0.019 eV/Å. A single point with spin gave no converged result. A finer k-mesh moves PBEsol's barriers by up to 0.001 eV (0.0% of its gap), and the voltage across the film from -1.225 to -1.226 V (by 0%).", "doubts": ["Some of these results are doubtful; see the notes after them."], "the_film's_bulk": {"lattice": "stress-free", "atoms_in_its_cell": 4, "that_cell's_r²SCAN+rVV10_edges_A": [3.101, 3.101, 4.968], "angles_deg": [90.0, 90.0, 120.0], "gaps_eV": {"r²SCAN+rVV10": 4.93, "PBEsol": 4.22, "LDA": 4.32, "RPBE": 4.34, "TASK": 6.01, "HSE06": 5.67}, "the_polar_phase's_r²SCAN+rVV10_polarisation_across_the_film_uC_per_cm2": 135.2, "its_PBEsol_optical_permittivity": 4.7}, "the_electrodes": {"crystal": "rutile RuO₂", "face": "O-ended RuO₂(101)", "r²SCAN+rVV10_bulk_a_b_c_A": [4.474, 4.474, 3.113], "principal_strains_to_fit_the_film_percent": [4.0, -1.5], "atomic_planes": 12, "atoms_in_its_first_plane": {"O": 4}}, "on_switching": {"about": "The downward state is the upward one inverted. Each polarity has its own lowest interfaces, so these include any change in their bonding or registry, which a real electrode may not follow. The effective screening length is ε₀ times the barrier's change over the displacement field's, and is negative where that bonding outweighs the imperfect screening.", "either_electrode": {"electron_barrier_with_the_polarisation_pointing_away_less_towards_it_eV": {"r²SCAN+rVV10": 1.39, "PBEsol": 1.23, "LDA": 1.22, "RPBE": 1.25, "TASK": 1.47, "the_methods_agree_in_sign": "yes", "PBEsol_on_a_finer_k-mesh": 1.23}, "r²SCAN+rVV10_effective_screening_length_A": 0.048}}, "polarised_upwards": {"outcome": "It stays polar, with 97% of the bulk's polarisation across its middle.", "between_the_outermost_cation_planes_A": 17.35, "barriers_at_the_bottom_and_top_eV": {"HSE06's edges on r²SCAN+rVV10's line-up": {"for_electrons": [4.23, 2.83], "for_holes": [1.41, 2.8]}, "r²SCAN+rVV10": {"for_electrons": [4.13, 2.74], "for_holes": [0.76, 2.15]}, "PBEsol": {"for_electrons": [3.5, 2.28], "for_holes": [0.68, 1.9]}, "LDA": {"for_electrons": [3.62, 2.39], "for_holes": [0.67, 1.89]}, "RPBE": {"for_electrons": [3.6, 2.35], "for_holes": [0.7, 1.95]}, "TASK": {"for_electrons": [5.05, 3.58], "for_holes": [0.92, 2.39]}, "PBEsol_on_a_finer_k-mesh": {"for_electrons": [3.51, 2.28], "for_holes": [0.68, 1.9]}}, "upward_field_in_the_film_MV_per_cm": {"r²SCAN+rVV10": -8.0, "PBEsol": -7.1, "LDA": -7.1, "RPBE": -7.2, "TASK": -8.5}, "r²SCAN+rVV10_in_the_middle": {"upward_polarisation_of_its_structure_at_no_field_uC_per_cm2": 131.0, "upward_displacement_field_uC_per_cm2": 127.6, "strain_across_the_film_percent": -0.4}, "r²SCAN+rVV10_cation_planes_from_the_bottom": {"height_A": [0.0, 2.5, 4.97, 7.45, 9.92, 12.39, 14.87, 17.35], "cations'_offset_above_their_layer's_anions_A": [1.13, 0.56, 0.56, 0.56, 0.56, 0.56, 0.57, 0.57], "that_offset_in_the_bulk_A": [0.59, 0.59, 0.59, 0.59, 0.59, 0.59, 0.59, 0.59], "states_at_the_Fermi_level_per_eV_and_cation": [0.0097, 0.00086, 0.0001, 1.8e-05, 3.8e-05, 0.00025, 0.0017, 0.014], "cations'_mean_Bader_charge_e": [2.42, 2.4, 2.4, 2.4, 2.4, 2.4, 2.4, 2.37]}, "r²SCAN+rVV10_interfaces": {"bottom": {"outermost_cations_to_the_electrode's_first_plane_A": 2.21, "that_plane's_buckling_A": 0.15, "outermost_non-metals'_heights_beyond_those_cations_A": {"N": [0.54, 0.54, 0.62, 0.66, 2.13, 2.29]}, "bonds_between_non-metals": [{"pair": "N–N", "per_nm2": 2.0, "shortest_and_mean_A": [1.18, 1.18]}], "this_face_has_reacted": "The electrode took 2 of the film's N in each cell, against 6 of its cations in a plane.", "anions_that_changed_places": "In each cell, 2 of the electrode's O changed places with the film's N. The distance to the electrode, its buckling and its charge count each where it now lies, and the other values where it came from.", "Bader_charge_of_the_electrode's_nearer_half_e_per_nm2": 0.29, "outermost_non-metals'_mean_Bader_charges_e": {"N": -1.47}, "search": "PET-MAD relaxed 192 structures, and DFT tried 4. In J/m² over the chosen one they had 0.02, 0.09, 0.20, 0.00 in r²SCAN+rVV10, roughly, and -0.24, -0.13, -0.02, 0.00 on PET-MAD."}, "top": {"outermost_cations_to_the_electrode's_first_plane_A": 1.66, "that_plane's_buckling_A": 0.08, "outermost_non-metals'_heights_beyond_those_cations_A": {"N": [-0.71, -0.7, -0.58, -0.58, -0.41, -0.41]}, "contacts_from_the_film_to_the_electrode": [{"pair": "Al–O", "per_nm2": 8.0, "shortest_and_mean_A": [1.77, 1.8]}, {"pair": "Al–Ru", "per_nm2": 12.0, "shortest_and_mean_A": [2.61, 2.88]}], "Bader_charge_of_the_electrode's_nearer_half_e_per_nm2": -6.46, "outermost_non-metals'_mean_Bader_charges_e": {"N": -2.37}, "search": "PET-MAD relaxed 192 structures, and DFT tried 4. In J/m² over the chosen one they had 0.00, 0.02, 0.37, 0.29 in r²SCAN+rVV10, roughly, and 0.00, 0.12, 0.24, 0.26 on PET-MAD."}}, "r²SCAN+rVV10_structure": {"formula": "N48Al48O32Ru16", "cell_A": [[0.0, 5.371, 0.0], [-9.302, 0.0, 0.0], [-0.045, -0.693, 30.055]], "only_these_atoms_are_printed": "those from 0.7 Å inside the outermost cations' planes to 3.7 Å outside"}}, "notes_on_the_results": {"doubts": ["In this stack, the bottom electrode's plane 1, counted from the film, rearranged, with atoms 1.2 Å (rms) from its crystal's sites.", "In this stack, the bottom face reacted in the search and isn't abrupt, as the electrode took 2 of the film's N in each cell, against 6 of its cations in a plane."]}, "run_times": ["r²SCAN+rVV10 relaxation of the film's bulk crystal in VASP (4 atoms): 126 s on 32 vCPUs (AMD EPYC).", "r²SCAN+rVV10, PBEsol, LDA, RPBE, TASK band edges of the film's bulk crystal in VASP (4 atoms): 22 s on 32 vCPUs (AMD EPYC).", "HSE06 band edges of the film's bulk crystal in VASP (4 atoms): 49 s on 32 vCPUs (AMD EPYC).", "r²SCAN+rVV10 Berry phases and PBEsol optical permittivity of the film's bulk crystal in VASP (4 atoms): 206 s on 32 vCPUs (Intel Xeon).", "r²SCAN+rVV10 relaxation of an electrode's bulk crystal in VASP (6 atoms): 665 s on 16 vCPUs (AMD EPYC).", "search for an interface's structure with the learned potential PET-MAD, 2 runs (96 atoms): 323 to 462 s each on 32 vCPUs (AMD EPYC, Intel Xeon).", "first relaxation of a capacitor with the learned potential PET-MAD, 8 runs (120 to 144 atoms): 17 to 25 s each on 8 vCPUs (AMD EPYC, Intel Xeon).", "r²SCAN+rVV10 relaxation of a capacitor in VASP, with steps from PET-MAD, 8 runs (120 to 144 atoms): 629 to 2,674 s each on 32 vCPUs (AMD EPYC, Intel Xeon).", "r²SCAN+rVV10 single point of a capacitor in VASP, with Bader charges by critic2 (144 atoms): 381 s on 32 vCPUs (AMD EPYC).", "PBEsol, LDA, RPBE single points of a capacitor in VASP (144 atoms): 682 s on 32 vCPUs (AMD EPYC).", "PBEsol single point of a capacitor in VASP (144 atoms): 570 s on 32 vCPUs (Intel Xeon).", "r²SCAN+rVV10 single point of a capacitor with spin in VASP (144 atoms): 2,084 s on 32 vCPUs (AMD EPYC).", "tighter r²SCAN+rVV10 single point of a capacitor with spin in VASP (144 atoms): 5,768 s on 32 vCPUs (Intel Xeon).", "TASK single point of a capacitor in VASP (144 atoms): 608 s on 32 vCPUs (AMD EPYC).", "r²SCAN+rVV10 band edges and Berry phase of a crystal that repeats the film's middle in VASP (4 atoms): 44 s on 32 vCPUs (AMD EPYC)."]}